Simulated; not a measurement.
{"formula": "MgRhSn4", "space_group": "I4/mcm", "property": "electric field gradients and quadrupole couplings", "method": {"name": "r²SCAN", "program": "dft", "known_error": "In our tests on 74 crystals, 83 quadrupole couplings of various elements lay typically 10% from the measured ones, and within 25% four times in five, though small ones can be far off."}, "notes": ["The gradients are for atoms at rest. Vzz is the tensor's principal value of largest size. A coupling is the size of eQVzz/h, for the isotope's tabulated quadrupole moment Q (Stone, IAEA, INDC(NDS)-0833, 2021).", "Spin–orbit coupling is left out, which can move the gradients at and beside Sn. In our tests it moved some heavy elements' by next to nothing, and Bi's in Bi₂Se₃ by over half.", "The remaining notes are on the crystal's structure and ground state.", "r²SCAN puts grey tin, the reference for Sn, about 0.1 eV per atom too far below white tin, the metal (against the real difference in Mehl et al., arXiv:2010.07168). So a metal's formation energy can be about 0.1 eV too high for each Sn atom, as our fit to measured intermetallics also finds, with a wide scatter. That changes its energy above the hull only where elemental Sn is a competing phase."], "caution": "Some of these results are doubtful; see the notes after them.", "values": {"sites": {"Mg": {"Vzz_1e21_V_per_m2": -1.62, "asymmetry": 0.0, "Vzz_axis": "along c (towards a neighbouring Rh)", "isotope": "25Mg", "quadrupole_coupling_size_MHz": 7.78, "highest_NQR_line_MHz": 2.34}, "Rh": {"Vzz_1e21_V_per_m2": -2.47, "asymmetry": 0.0}, "Sn": {"Vzz_1e21_V_per_m2": -5.88, "asymmetry": 0.62}}}, "structure": {"cell": {"a": 6.775, "c": 11.685}, "sites": [["Mg", "4c", 0, 0, 0], ["Rh", "4a", 0, 0, 0.25], ["Sn", "16l", 0.1563, 0.6563, 0.1406]], "relaxed_in": "r²SCAN", "starting_structure": "a calculated one, made by putting other elements into a structure from the Materials Project or the Crystallography Open Database and relaxing it with the learned potential PET-OMat"}, "ground_state": {"method": "r²SCAN", "program": "dft", "energy_above_hull_meV_per_atom": 59, "magnetic_order": "none"}, "notes_on_the_results": {"notes": ["At Rh and Sn, a coarser mesh of k-points may change the gradient by up to a quarter, or by 0.04 × 10²¹ V/m² where it is small."]}, "run_times": {"this_property": ["r²SCAN single point with electric field gradients (12 atoms, 800 k-points): 11 s on 16 vCPUs (AMD EPYC).", "r²SCAN single point with electric field gradients (12 atoms, 432 k-points): 22 s on 4 vCPUs (AMD EPYC).", "Together these used 4.4 vCPU-minutes."]}}